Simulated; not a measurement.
{"formula": "CaFe5O7", "space_group": "Cmcm", "property": "surface energy and band edges", "of": {"face": "(1 3 0)", "termination": "CaO (out of CaO3), with 2 O at 0.44 Å, 2 Fe at 0.56 Å, 2 O (out of CaO3) at 0.86 Å, 2 Fe at 1.08 Å, 2 O at 1.40 Å, 2 Fe at 1.52 Å, 2 O at 1.64 Å, 2 Fe at 1.97 Å, CaO3 at 2.22 Å, 2 Fe at 2.49 Å, 2 O at 2.61 Å, 2 O at 2.69 Å, 2 Fe at 2.81 Å, CaO3 at 3.08 Å and 2 Fe at 3.33 Å beneath it as cut"}, "method": {"name": "r²SCAN+U (U = 2.5 eV on Fe) on a slab, with HSE06 for the band edges that are marked so", "program": "dft", "known_error": "Magnets with a gap are untested, and on ten faces of other crystals ionisation energies were on average 0.8 eV too low in r²SCAN and 0.4 eV off in HSE06, and up to 1.7 and 1.1 too low. No slab in those tests had a U."}, "notes": ["Those differ slightly, which adds to the error of any difference between the runs, and can by itself fail a check.", "The slab was started in the crystal's magnetic order, and no other was tried at the face.", "The moments are sizes, for each element's outermost atoms, however deep those lie. Each is within a sphere whose radius is about 0.4 of its atom's shortest bond, so a change in that bond at the face changes the value by that alone.", "The cut isn't flat, but goes round some atoms.", "The cut breaks 16.1 Fe–O (2.08 to 2.22 Å) and 4.8 Ca–O (2.27 to 2.40 Å) bonds per nm², for the two new faces together.", "The slab is bare and stoichiometric. A learned potential (PET-OMat) chose its cut and starting positions, from which r²SCAN+U relaxed it, with its middle held. A reconstruction may have been missed.", "The remaining notes are on the crystal's structure and ground state.", "In our tests on oxides, the gap in r²SCAN with a U missed measured ones by 0.5 eV on average, and was about as often too wide as too narrow.", "r²SCAN+U can choose the wrong magnetic order, or give one to a crystal that really has none."], "caution": "Some of these results are doubtful; see the notes after them.", "structure": {"cell": {"a": 3.066, "b": 9.988, "c": 18.232}, "sites": [["Ca", "4c", 0, 0.2266, 0.25], ["Fe", "4a", 0, 0, 0], ["Fe", "8f", 0, 0.2677, 0.5756], ["Fe", "8f", 0, 0.4743, 0.1561], ["O", "4c", 0, 0.5584, 0.25], ["O", "8f", 0, 0.0977, 0.0983], ["O", "8f", 0, 0.1723, 0.6654], ["O", "8f", 0, 0.3519, 0.0319]], "relaxed_in": "r²SCAN+U (U = 2.5 eV on Fe)", "starting_structure": "a calculated one from the Materials Project", "slab": {"atoms": 260, "thickness_A": 22.5, "surface_cell": {"a": 6.8, "b": 18.23, "gamma": 90.0}}}, "values": {"surface_energy_J_per_m2": 0.85, "ionisation_energy_eV": 4.07, "electron_affinity_eV": 2.88, "ionisation_energy_hse06_eV": 4.21, "electron_affinity_hse06_eV": 2.54, "gap_at_face_eV": 1.19, "tensile_surface_stress_averaged_over_directions_N_per_m": 2.2, "outer_atoms_move_out_from_slab_middle_A": {"Ca": -0.01, "O": 0.18}, "moment_within_spheres_of_topmost_atoms_μB": {"Fe": 3.28}, "their_moment_within_spheres_in_the_crystal_μB": {"Fe": 3.29}}, "ground_state": {"method": "r²SCAN+U", "program": "dft", "energy_above_hull_meV_per_atom": 25, "magnetic_order": "antiferromagnetic"}, "notes_on_the_results": {"notes": ["Relaxed in a learned potential, the crystal itself gains a little by distorting, which may have lowered this surface energy by up to 0.06 J/m².", "In HSE06 the crystal and the slab may have their open shells in different states, so its band edges are less sure.", "In the slab's middle, the orbitals that have a U started from the crystal's own filling. Near its faces they went on from a thinner slab's, which had started from that too. The free atoms were slightly shaken. Some or all of the outer Fe ions ended in another filling than the crystal's. The outer ions' other fillings weren't searched, and one may lie lower.", "The remaining notes are on the crystal's structure and ground state.", "Another structure of this formula, one from the Materials Project in space group P2_1/m, lies 17 meV per atom below the crystal.", "The lowest calculated mixture of competing phases rests on the fitted energy of Fe, with which that metal's compounds are usually off by 0.1 eV for each of its atoms, and seldom by over 0.3. Alloys and other metal-rich compounds of Fe are left out in r²SCAN+U, and one of them might lower the mixture.", "In its magnetic order, a distortion shifts atoms by up to 0.01 Å, which is averaged out in the structure that is given."]}, "run_times": {"this_property": ["The learned potential PET-OMat, first guess at the structure, which DFT may not use (52 atoms): 9 s on 4 vCPUs (AMD EPYC).", "The learned potential PET-OMat, screening and relaxations of candidate slabs, 5 runs: from 9 s (at most 96 atoms) to 7.2 min (at most 196 atoms, 7 faces) on 16 vCPUs, summing to 12 min.", "r²SCAN+U relaxation in a fixed cell, 8 runs (spin-polarised): from 1.9 min (52 atoms, 12 k-points, cell with vacuum, 6 steps) to 23 min (156 atoms, 4 k-points, cell with vacuum, 10 steps) on 16 vCPUs (AMD EPYC), summing to 62 min.", "r²SCAN+U relaxation in a fixed cell (260 atoms, 3 k-points, spin-polarised, cell with vacuum, 6 steps): 13 min on 32 vCPUs (AMD EPYC).", "r²SCAN+U single point, 13 runs (spin-polarised): from 25 s (52 atoms, 6 k-points, cell with vacuum) to 16 min (260 atoms, 6 k-points, cell with vacuum) on 16 vCPUs (AMD EPYC), summing to 54 min.", "r²SCAN+U single point with band energies (260 atoms, 6 k-points, bands at 11 k-points, spin-polarised, cell with vacuum): 18 min on 32 vCPUs (AMD EPYC).", "r²SCAN+U single point with band energies, 3 runs (spin-polarised): from 14 s (52 atoms, 12 k-points, bands at 1 k-point) to 16 min (156 atoms, 8 k-points, bands at 14 k-points, cell with vacuum) on 16 vCPUs (AMD EPYC), summing to 25 min.", "HSE06 single point with band energies (52 atoms, 12 k-points, bands at 2 k-points, spin-polarised): 94 s on 32 vCPUs (AMD EPYC).", "PBEsol+U single point, 2 runs (52 atoms, 9 k-points, spin-polarised): 23 to 34 s each on 4 vCPUs (AMD EPYC).", "PBEsol+U search for the lowest filling of the orbitals (52 atoms, 9 k-points, spin-polarised, light settings): 84 s on 16 vCPUs (AMD EPYC).", "HSE06 single point with band energies (52 atoms, 12 k-points, bands at 2 k-points, spin-polarised): 13 min on 32 vCPUs (AMD EPYC).", "HSE06 single point, with its SCF unconverged, 3 runs (spin-polarised, cell with vacuum): from 47 min (104 atoms, 3 k-points) to 2.9 h (156 atoms, 2 k-points) on 32 vCPUs (Intel Xeon), summing to 4.5 h.", "HSE06 single point, with its SCF unconverged (52 atoms, 6 k-points, spin-polarised, cell with vacuum): 12 min on 16 vCPUs (AMD EPYC).", "HSE06 single point (156 atoms, 2 k-points, spin-polarised, cell with vacuum): 17 h on 32 vCPUs (Intel Xeon).", "HSE06 single point (52 atoms, 6 k-points, spin-polarised, cell with vacuum): 1.9 h on 16 vCPUs (AMD EPYC).", "r²SCAN+U relaxation in a fixed cell, with its SCF unconverged, 2 runs (52 atoms, 12 k-points, spin-polarised, cell with vacuum): 18 to 25 min each on 16 vCPUs (AMD EPYC).", "r²SCAN+U relaxation in a fixed cell, with its SCF unconverged (52 atoms, 12 k-points, spin-polarised, cell with vacuum): 2.3 h on 32 vCPUs (AMD EPYC).", "Together these used 866 vCPU-hours.", "These runs were for 4 cuts of its faces together."]}}